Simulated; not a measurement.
{"subject": "A step of wet etching: the B–O bond of B(OH)₂–OSi(OH)₃, attacked in water by HF₂⁻, with 6 further water molecules", "context": "The cluster is a free molecule that stands for one site of borosilicate glass, with no lattice to hold it. The etchant is met in buffered and dilute HF. Clusters and etchants are crossed systematically, so this needn't be a workable etch, and one step's rate isn't a film's etch rate.", "cluster_smiles": "O[Si](O)(O)[O:2][B:1](O)O", "etchant_smiles": "[F-:3].F", "numbered_atoms": "1 is the centre, 2 leaves it, and 3 or an atom like it attacks. Protons on N, O, S and halogens are free to move, so the names are of the starting forms.", "total_charge": -1, "method": {"search": "A learned potential (OrbMol-v2), with a correction for the solvent that we fitted to DFT, searched at random for the complexes, intermediates and saddles, with protons passing directly or by way of the other molecules. It kept only paths on which the named etchant breaks the named bond, though a water may bind the centre too, and which leave the cluster's other bonds whole. So an attack by another of the molecules, on another bond or on a capping group may be faster. Most of that search ran on a quicker network that we taught to copy the potential, which then refined the lowest. All structures are closed shells, so no path by way of radicals, or of the solid's own electrons and holes, was searched.", "structures_and_vibrations": "B3LYP-D4 in PySCF, in a C-PCM continuum of water with SMD's radii (but at least 2 Å for metals), then converged the lowest candidates, followed each saddle downhill to both its ends by relaxations in short steps, and gave the vibrations, by differences of its forces. Its basis is def2-SVP on H to F, and def2-TZVP on heavier atoms without the main groups' f functions, with diffuse functions on N, chalcogens and halogens. Every structure, vibration and energy here is from DFT or beyond. ", "energies": "Final energies are single points by PySCF, in the def2-TZVPD basis with density fitting, in SMD's continuum of water at 25 °C, with SMD18's radii for Br and I and at least 2 Å for each metal. Elements past Kr have def2's scalar-relativistic core potentials, and there is no other relativity, no spin–orbit coupling and no counterpoise correction. The second continuum is C-PCM, with 1.2 times the van der Waals radii (1.32 Å for H, and at least 2.4 Å for metals) and no surface tensions. The values in a vacuum are on the same structures. There most ions with two or more negative charges don't bind their last electrons, which only the basis holds in. CCSD(T) is a composite estimate of its basis limit in a vacuum, with ωB97M-V's solvation energy added: Hartree–Fock in quadruple zeta, MP2's correlation extrapolated from triple and quadruple zeta (both by PySCF), and Psi4's DLPNO-CCSD(T) less its local MP2 in triple zeta, with its normal cut-offs, but for a tight one on pairs and looser ones on triples. The bases are jun-cc-pV(n+d)Z for H, B to F and Al to Cl, cc-pwCVnZ for the d block, and aug-cc-pwCVnZ less its highest diffuse shell for the heavier p block, with core potentials from Cu on. The d block's outer cores and the heavier p block's d shells are correlated, and other cores are frozen. On 14 small reactions of ours, the local approximation was 0.014 eV (0.6% of their mean size) from canonical CCSD(T) on average, and at most 0.04 eV (3%), and bound every complex a little too weakly.", "charges_and_bond_orders": "Charges, Wiberg's bond orders (both in intrinsic atomic orbitals) and frontier levels are ωB97M-V's in SMD. Atoms are numbered by their lines in that point's own structure, and angles are in degrees.", "free_energies": "A free energy adds to each method's energy the zero-point and thermal terms of a rigid rotor and harmonic oscillator, with Grimme's free-rotor entropy for soft modes, at 1 mol/L. Each state is the lowest arrangement that was found for it, with no symmetry number or entropy of conformers, so values are for one bond. Changes of conformer and of hydrogen bonds, the moves of protons away from an intermediate's centre or within the reactants' and products' complexes, and a metal's uptake of water are all taken to be fast.", "barriers_and_rates": "The barrier is the largest rise in free energy along the path, from the separate reactants, their complex, or any intermediate that is reached before that rise's top. B3LYP-D4, with estimated thermal terms, judges which minima off the path are so reached. But where such a minimum seemed deep enough to raise the barrier, and its way in lay within about 30 kJ/mol of that top, ωB97M-V at 25 °C settles it for all methods. Every method's barrier is along the path that is lowest by ωB97M-V, which needn't be its own lowest. Rates are Eyring's, with no tunnelling or recrossing. The continuum is that of pure water at 25 °C at every temperature, which is a rough stand-in for a hot or concentrated bath, and its own entropy is counted in the energy. Bringing molecules together costs a gas's entropy here, so a barrier from the separate reactants probably grows too fast with temperature, by roughly 15 kJ/mol in 100 K, and these rates give no reliable activation energy."}, "known_errors": "These calculations missed their check against measurements, in every method. On 31 measured rates of molecules in water, ωB97M-V's barriers are 13 kJ/mol (17%) off on average, which is over a hundredfold in rate. It orders 49 of 53 clearly different pairs of molecules' rates rightly, but its differences are about as far off as the measured ones are large. Against 19 etch rates of Si, Ge and their compounds, each taken as one site's barrier, it's 27 kJ/mol (30%) off, and orders only 16 of 21 clear pairs rightly, so it doesn't predict selectivities. Its 22 activation energies are 30 kJ/mol (51%) too low on average. No molecule tested an oxidation, fluoride's attack on Si, or any bond of Si or Ge but Si–O, and nothing tested HfO₂, ZrO₂, a low-k film or any III–V compound but AlN. For four reactions of fluoroborates, ωB97M-V's barriers are 16 kJ/mol (17%) off on average. In our own tests, three new searches in place of the one, with an earlier and less thorough way of following them up, moved 102 barriers by 4 kJ/mol (6%) on average, 13 of them by over 10, and by at most 26. Converging and vibrating the structures again in a triple-zeta basis on every atom moved 21 smaller cases' barriers by 1.2 kJ/mol (1.4%) on average, and by at most 4. The forces leave out the grid's response. Adding it, on a finer grid, moved 34 structures' free energies by 0.3 kJ/mol on average (0.4% of a typical barrier), and by at most 3.", "separate_reactants": {"about": "The zero of every level is the cluster alone at 1 mol/L, and the etchant together with its waters at 1 mol/L, each in the continuum.", "cluster": {"centre": "B2", "centre's_charge": 0.99, "centre's_neighbours": [{"atoms": "B2–O4", "group": "O(Si), which leaves", "length_ang": 1.375, "bond_order": 0.94, "charge": -0.89, "hydrogen_bonds_accepted": 0}, {"atoms": "B2–O1", "group": "OH", "length_ang": 1.367, "bond_order": 1.01, "charge": -0.75, "hydrogen_bonds_accepted": 0, "angle_from_the_leaving_atom": 121}, {"atoms": "B2–O3", "group": "OH", "length_ang": 1.369, "bond_order": 1.0, "charge": -0.75, "hydrogen_bonds_accepted": 0, "angle_from_the_leaving_atom": 119}], "highest_filled_eV": -11.565, "lowest_empty_eV": 0.49}, "etchant_with_its_waters": {"molecules": "HF₂⁻ + 6 H₂O", "highest_filled_eV": -11.17}}, "mechanism": "associative: the centre takes a new group, and the bond breaks afterwards", "lowest_path_found": [{"point": "the reactants' complex", "molecules": "BSiH₅O₆ + HF₂⁻ + 6 H₂O", "free_energy_at_25_C_kJ_per_mol": {"ωB97M-V": 5.6, "PBE0-D3(BJ)": -2.3, "r²SCAN-D4": -0.2, "LC-ωPBE-D3(BJ)": 4.6, "ωB97M-V in C-PCM": -1.1}, "energy_without_thermal_terms_by_ωB97M-V_kJ_per_mol": -57.6, "centre": "B6", "centre's_charge": 0.94, "centre's_neighbours": [{"atoms": "B6–O5", "group": "O(Si), which leaves", "length_ang": 1.375, "bond_order": 0.94, "charge": -0.88, "hydrogen_bonds_accepted": 0}, {"atoms": "B6–O7", "group": "OH", "length_ang": 1.369, "bond_order": 1.02, "charge": -0.76, "hydrogen_bonds_accepted": 0, "angle_from_the_leaving_atom": 124}, {"atoms": "B6–O8", "group": "OH", "length_ang": 1.368, "bond_order": 1.02, "charge": -0.76, "hydrogen_bonds_accepted": 0, "angle_from_the_leaving_atom": 120}]}, {"point": "saddle 1", "what": "Between the two ends of its descents, B6–F10 forms.", "unstable_mode_per_cm": "242i", "that_mode_mostly_changes": ["B6–F10"], "free_energy_at_25_C_kJ_per_mol": {"ωB97M-V": 33.5, "PBE0-D3(BJ)": 32.6, "r²SCAN-D4": 24.1, "LC-ωPBE-D3(BJ)": 35.4, "ωB97M-V in C-PCM": 37.4}, "energy_without_thermal_terms_by_ωB97M-V_kJ_per_mol": -34.6, "centre": "B6", "centre's_charge": 0.9, "centre's_neighbours": [{"atoms": "B6–O5", "group": "O(Si), which leaves", "length_ang": 1.397, "bond_order": 0.89, "charge": -0.88, "hydrogen_bonds_accepted": 0}, {"atoms": "B6–O7", "group": "OH", "length_ang": 1.395, "bond_order": 0.95, "charge": -0.79, "hydrogen_bonds_accepted": 0, "angle_from_the_leaving_atom": 122}, {"atoms": "B6–O8", "group": "OH", "length_ang": 1.413, "bond_order": 0.89, "charge": -0.74, "hydrogen_bonds_accepted": 1, "angle_from_the_leaving_atom": 112}, {"atoms": "B6–F10", "group": "F", "length_ang": 1.868, "bond_order": 0.3, "charge": -0.55, "hydrogen_bonds_accepted": 3, "angle_from_the_leaving_atom": 100}]}, {"point": "intermediate 1", "what": "an adduct", "molecules": "BSiH₅O₆F⁻ + F⁻ + H₃O⁺ + 5 H₂O", "free_energy_at_25_C_kJ_per_mol": {"ωB97M-V": 7.8, "PBE0-D3(BJ)": 2.0, "r²SCAN-D4": -2.9, "LC-ωPBE-D3(BJ)": 5.1, "ωB97M-V in C-PCM": 8.7}, "energy_without_thermal_terms_by_ωB97M-V_kJ_per_mol": -66.4, "centre": "B6", "centre's_charge": 0.92, "centre's_neighbours": [{"atoms": "B6–O5", "group": "O(Si), which leaves", "length_ang": 1.458, "bond_order": 0.77, "charge": -0.9, "hydrogen_bonds_accepted": 1}, {"atoms": "B6–O7", "group": "OH", "length_ang": 1.464, "bond_order": 0.77, "charge": -0.74, "hydrogen_bonds_accepted": 1, "angle_from_the_leaving_atom": 110}, {"atoms": "B6–O8", "group": "OH", "length_ang": 1.458, "bond_order": 0.81, "charge": -0.77, "hydrogen_bonds_accepted": 1, "angle_from_the_leaving_atom": 114}, {"atoms": "B6–F10", "group": "F", "length_ang": 1.467, "bond_order": 0.65, "charge": -0.51, "hydrogen_bonds_accepted": 1, "angle_from_the_leaving_atom": 106}]}, {"point": "saddle 2", "what": "Between the two ends of its descents, H22 moves from F10 to O5.", "unstable_mode_per_cm": "204i", "that_mode_mostly_changes": ["O5–H22", "F10–H22"], "free_energy_at_25_C_kJ_per_mol": {"ωB97M-V": 11.5, "PBE0-D3(BJ)": 14.7, "r²SCAN-D4": 6.9, "LC-ωPBE-D3(BJ)": 14.2, "ωB97M-V in C-PCM": 9.0}, "energy_without_thermal_terms_by_ωB97M-V_kJ_per_mol": -49.3, "note": "By ωB97M-V, with the thermal terms, it lies under a neighbouring minimum, and so is no barrier from that side.", "centre": "B6", "centre's_charge": 0.94, "centre's_neighbours": [{"atoms": "B6–O5", "group": "OH(Si), which leaves", "length_ang": 1.537, "bond_order": 0.61, "charge": -0.82, "hydrogen_bonds_accepted": 0}, {"atoms": "B6–O7", "group": "OH", "length_ang": 1.444, "bond_order": 0.83, "charge": -0.79, "hydrogen_bonds_accepted": 1, "angle_from_the_leaving_atom": 110}, {"atoms": "B6–O8", "group": "OH", "length_ang": 1.446, "bond_order": 0.83, "charge": -0.78, "hydrogen_bonds_accepted": 1, "angle_from_the_leaving_atom": 104}, {"atoms": "B6–F9", "group": "F", "length_ang": 1.427, "bond_order": 0.71, "charge": -0.51, "hydrogen_bonds_accepted": 0, "angle_from_the_leaving_atom": 106}], "other_changing_bonds": [{"atoms": "O5–H22", "length_ang": 1.202, "bond_order": 0.41}, {"atoms": "F10–H22", "length_ang": 1.151, "bond_order": 0.4}]}, {"point": "intermediate 2", "what": "an adduct", "molecules": "BSiH₆O₆F + F⁻ + 6 H₂O", "free_energy_at_25_C_kJ_per_mol": {"ωB97M-V": 19.7, "PBE0-D3(BJ)": 18.9, "r²SCAN-D4": 14.7, "LC-ωPBE-D3(BJ)": 20.7, "ωB97M-V in C-PCM": 18.3}, "energy_without_thermal_terms_by_ωB97M-V_kJ_per_mol": -49.4, "centre": "B6", "centre's_charge": 0.96, "centre's_neighbours": [{"atoms": "B6–O5", "group": "OH(Si), which leaves", "length_ang": 1.62, "bond_order": 0.51, "charge": -0.79, "hydrogen_bonds_accepted": 0}, {"atoms": "B6–O7", "group": "OH", "length_ang": 1.423, "bond_order": 0.87, "charge": -0.79, "hydrogen_bonds_accepted": 0, "angle_from_the_leaving_atom": 106}, {"atoms": "B6–O8", "group": "OH", "length_ang": 1.423, "bond_order": 0.86, "charge": -0.79, "hydrogen_bonds_accepted": 1, "angle_from_the_leaving_atom": 108}, {"atoms": "B6–F9", "group": "F", "length_ang": 1.417, "bond_order": 0.72, "charge": -0.51, "hydrogen_bonds_accepted": 0, "angle_from_the_leaving_atom": 103}]}, {"point": "saddle 3", "what": "Between the two ends of its descents, B6–O5 breaks.", "unstable_mode_per_cm": "202i", "that_mode_mostly_changes": ["O5–B6"], "free_energy_at_25_C_kJ_per_mol": {"ωB97M-V": 30.4, "PBE0-D3(BJ)": 30.7, "r²SCAN-D4": 24.3, "LC-ωPBE-D3(BJ)": 34.3, "ωB97M-V in C-PCM": 27.7}, "energy_without_thermal_terms_by_ωB97M-V_kJ_per_mol": -39.3, "centre": "B6", "centre's_charge": 0.97, "centre's_neighbours": [{"atoms": "B6–O5", "group": "OH(Si), which leaves", "length_ang": 1.914, "bond_order": 0.32, "charge": -0.83, "hydrogen_bonds_accepted": 0}, {"atoms": "B6–O7", "group": "OH", "length_ang": 1.389, "bond_order": 0.93, "charge": -0.75, "hydrogen_bonds_accepted": 1, "angle_from_the_leaving_atom": 104}, {"atoms": "B6–O8", "group": "OH", "length_ang": 1.391, "bond_order": 0.93, "charge": -0.77, "hydrogen_bonds_accepted": 1, "angle_from_the_leaving_atom": 103}, {"atoms": "B6–F9", "group": "F", "length_ang": 1.387, "bond_order": 0.77, "charge": -0.48, "hydrogen_bonds_accepted": 0, "angle_from_the_leaving_atom": 96}]}, {"point": "the products' complex", "molecules": "SiH₄O₄ + BH₂O₂F + F⁻ + 6 H₂O", "free_energy_at_25_C_kJ_per_mol": {"ωB97M-V": 11.6, "PBE0-D3(BJ)": 8.6, "r²SCAN-D4": 6.5, "LC-ωPBE-D3(BJ)": 15.4, "ωB97M-V in C-PCM": 11.3}, "energy_without_thermal_terms_by_ωB97M-V_kJ_per_mol": -48.6, "centre": "B6", "centre's_charge": 1.03, "centre's_neighbours": [{"atoms": "B6–O5", "group": "OH(Si), which leaves", "length_ang": 2.97, "bond_order": 0.04, "charge": -0.93, "hydrogen_bonds_accepted": 0}, {"atoms": "B6–O7", "group": "OH", "length_ang": 1.357, "bond_order": 1.01, "charge": -0.75, "hydrogen_bonds_accepted": 1}, {"atoms": "B6–O8", "group": "OH", "length_ang": 1.35, "bond_order": 1.06, "charge": -0.76, "hydrogen_bonds_accepted": 0}, {"atoms": "B6–F9", "group": "F", "length_ang": 1.362, "bond_order": 0.81, "charge": -0.46, "hydrogen_bonds_accepted": 0}]}], "barrier": {"at_25_C_kJ_per_mol": {"ωB97M-V": 33.5, "PBE0-D3(BJ)": 35.0, "r²SCAN-D4": 27.2, "LC-ωPBE-D3(BJ)": 35.4, "ωB97M-V in C-PCM": 38.5}, "range_over_the_methods_kJ_per_mol": 11.3, "that_range_as_percent_of_ωB97M-V's_barrier": 34, "by_ωB97M-V_it_runs": "from the separate reactants to saddle 1", "its_parts_by_ωB97M-V_kJ_per_mol": {"energy_in_a_vacuum": -62.5, "the_continuum": 27.9, "zero_point_energy": 11.2, "thermal_enthalpy": -2.2, "minus_T_times_entropy": 59.1}, "the_same_rise_by_the_structures'_B3LYP-D4_kJ_per_mol": 17.3}, "rates": [{"celsius": 25, "barrier_by_ωB97M-V_kJ_per_mol": 33.5, "log10_of_the_rate_per_second_with_1_mol_per_L_of_etchant": {"ωB97M-V": 6.9, "PBE0-D3(BJ)": 6.7, "r²SCAN-D4": 8.0, "LC-ωPBE-D3(BJ)": 6.6, "ωB97M-V in C-PCM": 6.1}, "log10_of_the_dilute_rate_constant_from_the_separate_reactants_by_ωB97M-V_L_per_mol_s": 6.9}, {"celsius": 80, "barrier_by_ωB97M-V_kJ_per_mol": 44.8, "log10_of_the_rate_per_second_with_1_mol_per_L_of_etchant": {"ωB97M-V": 6.2, "PBE0-D3(BJ)": 6.4, "r²SCAN-D4": 7.6, "LC-ωPBE-D3(BJ)": 6.0, "ωB97M-V in C-PCM": 5.7}}], "net_reaction": {"about": "That bond's reaction with the neutral reagent, between separate molecules in the continuum with no explicit water, each at 1 mol/L but for water, which is pure. Against eight measured equilibria, ωB97M-V's net reactions are 28 kJ/mol (109%) too favourable for the four in which HF replaces a borate's OH, and 6 (47%) off on average for the rest. Against the NBS tables (Wagman et al., J. Phys. Chem. Ref. Data 11, Suppl. 2, 1982), ωB97M-V in SMD hydrates a lone HF 14 kJ/mol (43%) too weakly, and a water 4 kJ/mol (16%) too strongly, which by itself makes the side with HF too high.", "smiles": "F + OB(O)O[Si](O)(O)O >> OB(O)F + O[Si](O)(O)O", "free_energy_at_25_C_kJ_per_mol": {"ωB97M-V": -24.8, "PBE0-D3(BJ)": -24.6, "r²SCAN-D4": -27.4, "LC-ωPBE-D3(BJ)": -23.5, "CCSD(T)": -23.3, "ωB97M-V in C-PCM": -20.8}, "energy_without_thermal_terms_by_ωB97M-V_kJ_per_mol": -15.8}, "other_saddles_or_held_points": {"about": "These are the structures' own B3LYP-D4 energies, with no thermal terms, above the reactants' complex. None is on the paths above.", "list": [{"between": ["the products' complex", "intermediate 1"], "is_a_saddle": true, "energy_kJ_per_mol": 43.5, "changing_bonds_ang": ["O–B 1.99", "O–H 1.03", "F–H 1.43"]}]}, "starts_in_the_search": 9595, "series": ["B–OSi(OH)₃, with OH or F on the centre, in which what changes is the number of F groups on the centre", "B(OH)₂ bound to a bridge, in which what changes is the group that leaves", "B(OH)₂–OSi(OH)₃ with each etchant"], "structures_ang": {"the separate cluster": ["O 2.422 1.452 0.560", "B 1.533 0.458 0.258", "O 1.956 -0.838 0.142", "O 0.203 0.745 0.060", "Si -1.135 -0.137 -0.262", "O -1.400 -1.011 1.094", "O -0.992 -1.056 -1.603", "O -2.360 0.864 -0.652", "H 2.009 2.328 0.617", "H 2.907 -0.954 0.293", "H -2.158 -1.614 1.121", "H -0.351 -1.783 -1.606", "H -2.633 1.546 -0.021"], "the reactants' complex": ["O -1.366 1.092 1.088", "Si -1.870 0.106 -0.124", "O -2.497 0.933 -1.374", "O -3.066 -0.852 0.428", "O -0.582 -0.761 -0.628", "B 0.148 -1.926 -0.630", "O -0.106 -2.987 0.196", "O 1.193 -2.072 -1.501", "F 0.351 1.967 -3.889", "F -0.966 2.874 -2.237", "O -1.841 -2.451 2.254", "O -0.280 -0.388 3.113", "O 2.478 1.206 -0.148", "O 2.159 -0.723 1.829", "O 0.343 2.876 0.150", "O 2.006 0.211 -2.730", "H -0.705 1.802 0.819", "H -1.962 1.684 -1.743", "H -2.808 -1.499 1.127", "H -0.783 -2.842 0.896", "H 1.401 -1.253 -2.012", "H -0.263 2.402 -3.126", "H -1.311 -1.808 2.785", "H -2.179 -3.120 2.868", "H -0.290 0.028 3.989", "H -0.689 0.264 2.493", "H 2.349 0.814 -1.039", "H 2.342 0.472 0.495", "H 2.201 -1.652 1.559", "H 1.308 -0.637 2.318", "H -0.048 2.978 -0.746", "H 1.148 2.310 0.021", "H 2.780 0.112 -3.305", "H 1.403 0.839 -3.196"], "saddle 1": ["O 1.671 -2.121 1.880", "Si 1.474 -0.566 1.409", "O 0.359 0.209 2.338", "O 2.916 0.160 1.642", "O 1.002 -0.554 -0.134", "B 0.837 0.085 -1.365", "O 1.748 1.039 -1.821", "O 0.295 -0.775 -2.348", "F -1.955 -0.950 2.154", "F -0.637 1.167 -0.982", "O -0.805 -3.191 1.308", "O 2.636 2.560 0.377", "O -1.493 2.231 -3.300", "O -1.622 -2.456 -1.293", "O -2.473 -0.324 -0.122", "O 0.026 2.736 1.109", "H 0.871 -2.680 1.730", "H -0.558 -0.186 2.331", "H 2.991 1.066 1.257", "H 2.124 1.594 -1.107", "H 0.220 -0.357 -3.217", "H -2.287 1.730 -3.536", "H -1.328 -2.452 1.713", "H -1.133 -4.005 1.717", "H 3.184 3.359 0.384", "H 1.730 2.828 0.681", "H -1.194 1.836 -2.450", "H -0.285 2.294 0.286", "H -1.241 -2.858 -0.480", "H -0.876 -1.984 -1.734", "H -2.248 -1.189 -0.627", "H -2.275 -0.556 0.896", "H -1.758 0.330 -0.433", "H 0.083 1.982 1.735"], "intermediate 1": ["O 2.270 1.243 1.959", "Si 0.897 0.504 1.474", "O 0.893 -0.939 2.250", "O -0.371 1.436 1.930", "O 0.879 0.207 -0.130", "B 0.827 1.013 -1.343", "O -0.296 1.950 -1.272", "O 2.049 1.756 -1.627", "F -2.699 0.323 1.442", "F 0.607 0.065 -2.440", "O -1.635 -1.985 2.016", "O 2.860 3.365 0.385", "O 1.587 -2.417 -0.714", "O -1.760 -1.366 -2.196", "O -2.527 0.740 -0.937", "O -1.039 -3.250 -0.379", "H 2.530 2.062 1.463", "H 0.027 -1.416 2.246", "H -1.281 1.073 1.766", "H -0.308 2.551 -2.031", "H 2.799 1.157 -1.749", "H 1.386 -1.470 -0.522", "H -2.141 -1.145 1.838", "H -2.075 -2.416 2.764", "H 2.550 2.872 -0.420", "H 2.228 4.090 0.502", "H 2.165 -2.699 0.011", "H -0.074 -3.058 -0.459", "H -0.887 -0.974 -2.403", "H -1.555 -2.087 -1.541", "H -2.321 -0.147 -1.411", "H -2.630 0.543 0.095", "H -1.662 1.285 -1.058", "H -1.293 -2.866 0.491"], "saddle 2": ["O -0.903 -0.143 -2.392", "Si -1.604 0.229 -0.953", "O -2.812 -0.794 -0.656", "O -2.233 1.733 -0.947", "O -0.356 0.141 0.148", "B -0.371 0.477 1.647", "O 0.334 1.713 1.890", "O 0.195 -0.694 2.278", "F -1.740 0.675 1.997", "F 1.874 -0.102 -0.565", "O 1.100 1.812 -2.461", "O 0.177 -3.058 0.810", "O -2.444 -3.252 0.233", "O 0.957 -2.359 -1.840", "O -0.080 3.264 -0.318", "O 3.077 1.260 1.453", "H -0.204 0.506 -2.652", "H -2.662 -1.730 -0.328", "H -1.575 2.449 -0.764", "H 1.306 1.580 1.859", "H 0.420 -0.545 3.206", "H 0.778 0.003 -0.226", "H 0.754 2.447 -1.797", "H 1.664 1.217 -1.930", "H 0.234 -2.225 1.333", "H 0.472 -2.821 -0.097", "H -2.949 -3.397 1.048", "H -1.487 -3.243 0.513", "H 1.548 -1.662 -1.491", "H 0.215 -1.834 -2.198", "H 0.114 2.798 0.540", "H -0.070 4.212 -0.123", "H 3.478 0.646 2.086", "H 2.792 0.698 0.700"], "intermediate 2": ["O -1.273 0.312 -2.189", "Si -1.835 0.741 -0.726", "O -2.818 -0.394 -0.138", "O -2.632 2.159 -0.850", "O -0.490 0.944 0.262", "B -0.547 1.500 1.783", "O -1.924 1.560 2.139", "O 0.256 0.643 2.587", "F -0.020 2.809 1.663", "F 1.786 0.800 -0.611", "O -1.748 -2.771 0.228", "O 2.910 0.971 1.805", "O 0.361 -2.046 1.830", "O 1.894 -1.833 -0.516", "O 0.985 1.402 -3.057", "O -0.300 -2.407 -2.134", "H -0.482 0.783 -2.585", "H -2.452 -1.317 0.031", "H -2.957 2.552 -0.024", "H -2.251 0.717 2.483", "H 1.215 0.786 2.416", "H 0.482 0.875 -0.124", "H -1.272 -2.802 -0.636", "H -1.033 -2.554 0.879", "H 3.247 1.864 1.968", "H 2.609 0.977 0.865", "H 0.990 -2.007 1.076", "H 0.258 -1.107 2.113", "H 2.794 -2.169 -0.639", "H 1.958 -0.848 -0.592", "H 0.961 2.363 -3.185", "H 1.439 1.264 -2.189", "H -0.651 -1.506 -2.283", "H 0.542 -2.256 -1.648"], "saddle 3": ["O -1.744 -1.368 -0.378", "Si -1.228 0.018 -1.085", "O -2.466 1.065 -1.162", "O -0.701 -0.327 -2.584", "O 0.019 0.657 -0.189", "B 0.191 0.805 1.711", "O -1.120 0.919 2.156", "O 0.925 -0.330 2.041", "F 0.877 2.010 1.705", "F 2.337 0.512 -1.172", "O -2.903 2.595 0.997", "O 3.480 -0.077 1.122", "O 0.395 -2.642 0.540", "O -2.659 -1.335 2.229", "O 1.368 1.097 -3.541", "O 2.149 -2.124 -1.540", "H -0.995 -1.968 -0.083", "H -2.695 1.634 -0.379", "H -0.012 0.250 -3.011", "H -1.608 0.071 2.289", "H 1.881 -0.240 1.796", "H 0.954 0.619 -0.587", "H -2.269 2.066 1.542", "H -3.768 2.467 1.416", "H 3.937 0.694 1.491", "H 3.155 0.214 0.232", "H 1.052 -2.529 -0.190", "H 0.595 -1.902 1.158", "H -3.587 -1.079 2.343", "H -2.529 -1.412 1.256", "H 1.219 2.051 -3.626", "H 1.858 0.982 -2.687", "H 1.645 -2.250 -2.357", "H 2.245 -1.143 -1.454"], "the products' complex": ["O -3.183 0.981 0.106", "Si -2.146 -0.147 -0.461", "O -1.351 0.413 -1.779", "O -3.129 -1.394 -0.860", "O -1.085 -0.553 0.718", "B -0.070 1.671 2.405", "O 0.161 2.446 1.316", "O 0.752 0.776 2.992", "F -1.266 1.876 3.022", "F 1.220 -1.622 0.104", "O -1.957 -3.567 -1.945", "O 2.795 -0.151 1.511", "O 2.436 2.039 -0.014", "O 0.461 -3.952 -0.763", "O 1.318 0.184 -1.832", "O -2.131 3.487 0.185", "H -1.245 3.226 0.527", "H -0.355 0.377 -1.804", "H -2.700 -2.199 -1.255", "H 1.029 2.325 0.842", "H 1.565 0.516 2.485", "H -0.213 -0.970 0.486", "H -1.796 -3.414 -2.889", "H -1.056 -3.708 -1.551", "H 3.544 -0.621 1.906", "H 2.266 -0.820 0.987", "H 2.806 1.303 0.534", "H 3.116 2.728 -0.049", "H 0.797 -3.073 -0.437", "H 1.135 -4.270 -1.382", "H 1.735 0.940 -1.369", "H 1.366 -0.548 -1.167", "H -2.847 1.913 0.141", "H -1.971 3.811 -0.714"]}, "run_times": ["search by a learned potential (OrbMol-v2) plus a model of solvation (34 atoms): 796 s on 32 vCPUs (Intel Xeon).", "convergence of saddles, with the descents to their ends, by B3LYP-D4 in C-PCM water, in PySCF, 4 runs (34 atoms): 610 to 1,177 s each on 16 vCPUs (AMD EPYC, Intel Xeon).", "relaxation of the lowest candidates by B3LYP-D4 in C-PCM water, in PySCF, 6 runs (34 atoms): 116 to 851 s each on 16 vCPUs (AMD EPYC, Intel Xeon).", "vibrations by B3LYP-D4 in C-PCM water, in PySCF, 7 runs (34 atoms): 1,058 to 1,602 s each on 32 vCPUs (AMD EPYC, Intel Xeon).", "def2-TZVPD single points in PySCF, in four functionals in SMD water, and in ωB97M-V also in C-PCM and a vacuum, 9 runs (34 atoms): 977 to 1,605 s each on 8 vCPUs (AMD EPYC, Intel Xeon).", "search by a learned potential (OrbMol-v2) plus a model of solvation, 2 runs (13 to 21 atoms): 172 to 1,103 s each on 16 vCPUs (AMD EPYC).", "relaxation of the lowest candidates by B3LYP-D4 in C-PCM water, in PySCF, 5 runs (2 to 21 atoms): 12 to 281 s each on 4 vCPUs (AMD EPYC).", "vibrations by B3LYP-D4 in C-PCM water, in PySCF, 2 runs (13 to 21 atoms): 165 to 340 s each on 16 vCPUs (AMD EPYC).", "search by a learned potential (OrbMol-v2) plus a model of solvation, 3 runs (2 to 9 atoms): 11 to 208 s each on 4 vCPUs (AMD EPYC).", "vibrations by B3LYP-D4 in C-PCM water, in PySCF, 3 runs (2 to 9 atoms): 7 to 62 s each on 4 vCPUs (AMD EPYC).", "def2-TZVPD single points in PySCF, in four functionals in SMD water, and in ωB97M-V also in C-PCM and a vacuum, 5 runs (2 to 21 atoms): 11 to 374 s each on 4 vCPUs (AMD EPYC, Intel Xeon)."]}